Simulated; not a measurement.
{"formula": "PtCu2Zn8", "space_group": "Imm2", "property": "relaxed structure and formation energy", "method": {"name": "r²SCAN", "program": "dft", "known_error": "On alloys and other crystals with few anions or none in our tests, it missed measured formation enthalpies by 0.05 eV per atom and volumes by 1.5% on average. Its competing phases and elements may have used any of our builds. Put on one zero, their energies agreed within 0.13 meV per atom in nine of ten, but about one magnetic run in fifty ended in another state."}, "notes": ["A learned potential took the relaxation's first steps, and DFT finished it. No distortion of lower symmetry was looked for, except any that an order of spins or orbitals brings, so the crystal may be unstable against one.", "The values with spin–orbit coupling rest on a further run, with no atom moved. All the others leave it out.", "The hull is built from a list of measured and predicted phases of these elements, in the same method. Most of those were relaxed by a learned potential and then loosely by DFT, which in a few left the potential's cell as it was.", "In our tests the cohesive energies of 22 transition metals missed by 0.4 eV per atom on average, and a compound carries its elements' errors in proportion.", "The states at the Fermi level are averaged over about 0.1 eV.", "A label such as Zn1 counts that element's sites, in the structure's order.", "The formation energy is relative to fcc Pt, fcc Cu and hcp Zn.", "Our list of phases has no other structure of this formula, so none was compared."], "values": {"formation_energy_eV_per_atom": -0.158, "energy_above_hull_meV_per_atom": 76, "cohesive_energy_eV_per_atom": 2.45, "band_gap_eV": 0.0, "states_at_fermi_level_per_eV_per_atom": 0.25, "unenhanced_sommerfeld_coefficient_mJ_per_K2_per_mol_of_atoms": 0.59, "density_g_per_cm3": 9.18, "volume_Å3_per_atom": 13.89, "magnetic_order": "none", "formation_energy_with_spin_orbit_eV_per_atom": -0.153, "band_gap_with_spin_orbit_eV": 0.0, "states_at_fermi_level_with_spin_orbit_per_eV_per_atom": 0.25, "dimensions_of_bonding": 3, "is_polar": true, "nearest_neighbours_Å": {"Cu–Zn": 2.44, "Zn–Zn": 2.52, "Pt–Zn": 2.61}, "neighbours": {"Pt": "11 Zn at 2.61 to 2.76 Å", "Cu": "10 Zn at 2.44 to 2.74 Å", "Zn1": "6 Zn (2 at 2.59, 2 at 2.69 and 2 at 2.71 Å), 1 Pt at 2.65 Å and 4 Cu at 2.74 Å", "Zn2": "2 Cu at 2.44 Å, 8 Zn (2 at 2.56, 2 at 2.71 and 4 at 2.85 Å) and 2 Pt at 2.71 Å [cuboctahedron]", "Zn3": "3 Cu (1 at 2.63 and 2 at 2.64 Å), 1 Pt at 2.64 Å and 9 Zn at 2.67 to 2.99 Å", "Zn4": "3 Cu (2 at 2.48 and 1 at 2.59 Å), 7 Zn at 2.52 to 2.99 Å and 1 Pt at 2.76 Å", "Zn5": "8 Zn (7 at 2.52 to 2.86 and 1 at 3.21 Å), 1 Cu at 2.60 Å and 2 Pt at 2.61 Å"}, "shortest_distances_of_other_pairs_Å": {"Cu–Cu": 3.64, "Pt–Cu": 3.92}, "lowest_mixture_of_other_formulas": [{"formula": "Cu5Zn8", "space_group": "I-43m", "share_of_atoms": 0.473, "formation_energy_eV_per_atom": -0.126, "structure_is_from": "the Materials Project"}, {"formula": "Pt2Zn11", "space_group": "I-43m", "share_of_atoms": 0.425, "formation_energy_eV_per_atom": -0.306, "structure_is_by_analogy": true}, {"formula": "PtZn3", "space_group": "I4/mmm", "share_of_atoms": 0.102, "formation_energy_eV_per_atom": -0.441, "structure_is_from": "the Materials Project"}], "energy_above_that_mixture_meV_per_atom": 76}, "structure": {"cell": {"a": 4.099, "b": 12.008, "c": 6.21}, "sites": [["Pt", "2a", 0, 0, 0], ["Cu", "4d", 0, 0.3485, 0.0483], ["Zn", "2a", 0, 0, 0.5729], ["Zn", "2b", 0, 0.5, 0.7864], ["Zn", "4d", 0, 0.1653, 0.281], ["Zn", "4d", 0, 0.1928, 0.7596], ["Zn", "4d", 0, 0.3665, 0.4656]], "relaxed_in": "r²SCAN", "before_relaxation": {"source": "a calculated one from the Alexandria database", "space_group": "C2", "cell": {"a": 12.762, "b": 6.378, "c": 4.151, "beta": 108.18}, "sites": [["Pt", "2a", 0, 0, 0], ["Cu", "4c", 0.1508, 0.4503, 0.6499], ["Zn", "2a", 0, 0.4205, 0], ["Zn", "2b", 0, 0.7136, 0.5], ["Zn", "4c", 0.1315, 0.0384, 0.6281], ["Zn", "4c", 0.1633, 0.7192, 0.1657], ["Zn", "4c", 0.1956, 0.2404, 0.1927]]}}, "notes_on_the_results": {"notes": ["The crystal's relaxation began in space group C2 with 11 atoms in the primitive cell, and ended within 0.03 Å of the higher symmetry of space group Imm2.", "No lower state came from starting with parallel spins."]}, "run_times": {"relaxation_and_ground_state": ["The learned potential PET-MAD, first guess at the structure, which DFT may not use (11 atoms): 16 s on 4 vCPUs (AMD EPYC).", "r²SCAN single point, 5 runs (11 atoms): from 20 s (192 k-points, light settings) to 65 s (576 k-points) on 4 vCPUs (Intel Xeon), summing to 3.0 min.", "r²SCAN relaxation, 2 runs (11 atoms): 21 s (576 k-points, 5 steps) and 58 s (240 k-points, 8 steps) on 16 vCPUs.", "r²SCAN single point with band energies (11 atoms, 320 k-points, bands at 249 k-points): 43 s on 16 vCPUs (Intel Xeon).", "r²SCAN single point with density of states (11 atoms, 135 k-points, 1,080-point k-mesh for the density of states): 17 s on 16 vCPUs (Intel Xeon).", "r²SCAN+SOC single point with density of states (11 atoms, 135 k-points, 1,080-point k-mesh for the density of states): 63 s on 16 vCPUs (Intel Xeon).", "Together these used 67 vCPU-minutes."]}}